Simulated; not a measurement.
{"formula": "Ga2O3", "space_group": "C2/m", "property": "point defect", "of": {"defect": "Pt on Ga's site", "site": ["Ga", "4i", 0.3413, 0, 0.1855]}, "method": {"name": "HSE06 supercell at one k-point, with the atoms relaxed from where r²SCAN left them after a search in PBEsol, and corrected for its size, with r²SCAN's changes of energy in a larger supercell of 160 atoms", "program": "VASP 6.6.1, with our DFT code for the band gap and the permittivities, and pydefect 0.10.1 for the correction", "known_error": "Twelve levels of V to Ni in five semiconductors, none an oxide or halide, lay 0.2 eV too near the valence band on average and up to 0.75; those tests had no larger supercell, no relaxation in the hybrid and no 4d or 5d guest. This method failed a later check on impurities of many sorts, though it would have passed without the cases in Ge. It missed 11 of 52 measured levels, and we allowed at most a fifth. With each missed one put at a band edge, it was off by 17% of the gap on average, and a guess of mid-gap by 24%. That leaves out 54 more, which it hadn't settled or hadn't been run for. Of the 33 in hosts other than Ge it missed 2, and was off by 9%, against that guess's 24%."}, "notes": ["Each charge's spin was chosen at a k-point that splits degenerate levels, and in PBEsol unless another came close there, so a higher one may be the true one. Only the nearest neighbours are listed, so longer bonds may be left out. An element's sites are numbered in the order in which the structure lists them.", "Spin–orbit coupling is left out, though it is strong in the 5d shell of Pt, so any level or spin that involves that shell is less sure.", "The remaining notes are on the crystal's structure and ground state.", "The gap in r²SCAN is typically 20 to 30% too narrow, by our tests."], "caution": "Some of these results are doubtful; see the notes after them.", "structure": {"cell": {"a": 12.255, "b": 3.039, "c": 5.808, "beta": 103.81}, "sites": [["Ga", "4i", 0.0905, 0, 0.2948], ["Ga", "4i", 0.3413, 0, 0.1855], ["O", "4i", 0.1642, 0, 0.6092], ["O", "4i", 0.1733, 0, 0.0635], ["O", "4i", 0.4963, 0, 0.7562]], "relaxed_in": "r²SCAN", "starting_structure": "a measured one from the Crystallography Open Database"}, "values": {"host_band_gap_eV": 4.21, "stable_charges": [2, 1, 0, -1], "further_charges_may_be_stable": true, "transition_levels": [{"charges": "+2/+1", "above_valence_band_eV": 0.05, "below_conduction_band_eV": 4.16}, {"charges": "+1/0", "above_valence_band_eV": 3.48, "below_conduction_band_eV": 0.72}, {"charges": "0/-1", "above_valence_band_eV": 4.08, "below_conduction_band_eV": 0.13}], "capture_of_a_carrier": {"charge_before": 0, "captures": "hole", "zero_phonon_line_eV": 3.48, "relaxation_energy_eV": 1.53, "mean_phonon_energy_meV": 58, "huang_rhys_factor": 26.5, "classical_barrier_to_nonradiative_capture_eV": 0.62, "emission_peak_if_radiative_eV": 1.95, "emission_width_at_300_K_eV": 0.78}}, "ground_state": {"method": "r²SCAN", "program": "our DFT code", "energy_above_hull_meV_per_atom": 0, "magnetic_order": "none"}, "notes_on_the_results": {"notes": ["Charges from +3 to −1 were calculated, in a supercell of 80 atoms whose images lie 9.5 Å apart. There, at one mean-value k-point, away from Γ, VASP relaxed 62 defect structures with PBEsol, and then, with r²SCAN, the best at each charge that the defect held. A relaxation stops, often at its first step in the second functional, once it is predicted to gain under 4 meV more in the first or 8 meV in the second, and that gain is counted. One that runs out of steps may have up to 50 meV left. The size correction (after Kumagai and Oba) uses a static permittivity of 10.0 to 12.4 by axis. Each of two sites of Ga had its own search through the charges. The numbers here are for the site Ga2, on which the defect costs least in r²SCAN, to within 0.05 eV, at a charge of 0.", "VASP then relaxed the perfect cell and six of the defect's structures in HSE06, on the same lattice. The perfect cell's atoms moved by up to 0.01 Å, which gained 0.03 eV, and the defect's structures were given the same moves beforehand. The valence-band top is the perfect cell's highest level, moved by r²SCAN's step from its k-point to the true top. The gap of 4.21 eV is HSE06's by our DFT code on r²SCAN's structure, plus the 0.03 eV by which relaxing widened it at the cell's k-point.", "With r²SCAN, VASP also relaxed the states that are stable or nearly so in a larger supercell, of 160 atoms whose images lie 12.2 Å apart, and corrected them likewise. That changed their energies by −0.05 eV at +2, −0.01 eV at +1 and −0.02 eV at 0. HSE06 wasn't run in that cell, and its energies at those charges are given the same changes.", "As the Fermi level rises through the gap, the defect's charge goes from +2 to +1, then 0, then −1. (+2/+1) lies 0.05 eV above the valence-band top and 4.16 eV below the conduction-band bottom. (+1/0) lies 3.48 eV above the valence-band top and 0.72 eV below the conduction-band bottom. (0/−1) lies 4.08 eV above the valence-band top and 0.13 eV below the conduction-band bottom.", "Counting from the valence-band top, the study from r²SCAN's energies, in HSE06's gap of 4.18 eV on r²SCAN's structure, has (+2/+1) at 0.54 eV; (+1/0) at 2.93 eV. That study's energy at a charge of 0 isn't plain r²SCAN's, whose self-interaction tends to spread a carrier. The trapped electron's energy is taken from its orbital, as calculated in the same structure without that carrier. Not all of that study's levels are settled.", "At a charge of +1, it has 6 O at 2.00 to 2.03 Å, where Ga had 6 O at 1.94 to 2.08 Å. At a charge of 0, with one unpaired electron and 66% of the atoms' spin on one Pt, it has 6 O at 2.01 to 2.28 Å, where Ga had 6 O at 1.94 to 2.08 Å. At a charge of +2, with one unpaired electron and 70% of the atoms' spin on one Pt and one O, it has 6 O at 1.94 to 2.02 Å, where Ga had 6 O at 1.94 to 2.08 Å. At a charge of −1, it has 4 O at 2.00 to 2.06 Å, where Ga had 6 O at 1.94 to 2.08 Å (of which 2 O are now 2.60 to 2.66 Å away), and one O atom has moved 0.8 Å away from the defect's site.", "The defect's own relaxation in HSE06 gained 0.09 eV at +3, 0.10 eV at +2, 0.05 eV at +1, 0.04 eV at 0 and 0.10 eV at −1. With self-interaction taken out, the study in r²SCAN traps an electron 1.25 eV from the conduction-band bottom, at a charge of 0. Methods can differ by half an eV or more on such a carrier, even on one structure.", "At a charge of 0 the defect can capture a hole from the valence-band top, which frees 3.48 eV. The atoms then move, by 2.1 amu^½ Å in mass-weighted distance, and give 1.53 eV to phonons, so the emission peaks at 1.95 eV. Of that relaxation, 0.34 eV is the correction for the cell's size, mostly for the ions' polarisation beyond it. The motion and its forces are only those within the cell. By the forces that set off that motion, the phonons' mean energy is 58 meV, and so the Huang–Rhys factor is 27. That makes the band 0.70 eV wide at half its height in the cold, and 0.78 eV at 300 K. The two states' parabolas cross 0.62 eV up, which is the classical barrier to capture without light. Any error in HSE06's gap passes into these energies. Stiff modes rule the phonons' mean energy, so the Huang–Rhys factor is a lower bound. This isn't the light of a transition within Pt's own d or f shells, which wasn't calculated. In our one test, HSE06 put the emission of C in GaN 0.6 eV too low.", "Where Pt has a partly filled d or f shell, its levels are less sure, since its starting structures and spins come from semilocal functionals, and a hybrid too can misplace such a shell. That near the valence-band top, and at so high a charge, (+2/+1) may not lie in the gap at all, given the error of the correction for the cell's size.", "The levels on the other site are only for information, and are from r²SCAN's energies in the first supercell, counted from HSE06's valence-band top. On Ga1 it costs 2.43 eV more in mid-gap, and has (+3/+2) at 0.35 eV; (+2/+1) at 1.12 eV; (+1/0) at 2.46 eV; (0/−1) at 3.61 eV.", "No starting structure put a second electron into the first one's distortion, so a state with two may lie lower than any here, which would deepen its level or add one.", "In the study in r²SCAN, the last hole at a charge of +2 is bound hardly more deeply, if at all, than one that traps itself in the perfect crystal, which gains 0.67 eV with its self-interaction avoided. So it may belong or pass to the host, and that charge may not be stable. HSE06 often makes so wide a gap too narrow, by a few tenths of an eV or, in the widest, by over 2 eV, so levels may lie further from one edge or both than is given, and one just inside the true gap may be missed.", "The functionals r²SCAN, HSE06 and DD-RSH-CAM agree that this defect can turn positive (a donor level), but not on whether it can also turn negative (an acceptor level): in r²SCAN it is stable at a charge of +2, +1 and 0; in HSE06 and DD-RSH-CAM at +2, +1, 0 and −1. A level counts here however deep it is, and needn't dope the crystal. Further charges may be stable in each. Of the levels that can be compared, (+2/+1) differs most: r²SCAN, HSE06 and DD-RSH-CAM put it 13%, 1% and 17% of the way up their gaps, and differ by 16% of the gap. Levels that aren't settled in r²SCAN are left out of this comparison, and the functionals may differ more on those. These results aren't independent: each hybrid starts from r²SCAN's structures and spins and tries no other charge, and r²SCAN takes HSE06's band edges.", "Across a series of dopants on Ga's site in this crystal, r²SCAN and HSE06 agree on the trend of the levels that both give as values. Among 8 dopants, 25 pairs of those levels have the same charges and lie at least 5% of the gap apart in some functional, and both put 25 of these pairs in the same order. That leaves out any level that one of them doesn't settle, on which they may agree less. On whether a dopant can turn positive, negative, both or neither anywhere in the gap, they agree for 9 of the 10 whose stable charges both give. DD-RSH-CAM has too few of those levels to be compared."]}, "run_times": {"this_property": ["Our DFT code, r²SCAN single point (10 atoms, 96 k-points): 14 s on 4 vCPUs (Intel Xeon).", "Our DFT code, HSE06 single point with band energies (10 atoms, 72 k-points, bands at 5 k-points): 32 s on 16 vCPUs (Intel Xeon).", "Our DFT code, r²SCAN single point with band energies (10 atoms, 200 k-points, bands at 4 k-points): 5 s on 4 vCPUs (Intel Xeon).", "Our DFT code, r²SCAN DFPT Γ-point phonons, permittivity and Born charges with their ground state (10 atoms, 96 k-points, further k-points of its own for the field's response): 20 s on 16 vCPUs (Intel Xeon).", "pydefect, finite-size charge corrections, 83 runs: 2 to 4 s each on 4 vCPUs, summing to 3.6 min.", "Its runs, timed or not, include those on the perfect crystal, and the semilocal search for the defect's structures."]}}